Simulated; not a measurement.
{"material": "LaZn on c-BN(001)", "family": "contacts to nitride semiconductors", "design": {"semiconductor": "c-BN", "face": "(001)", "contact": "LaZn"}, "name": "LaZn on c-BN(001)", "semiconductor": "c-BN", "semiconductor_face": "(001)", "contact": "LaZn", "contact_structure": "relaxed from COD 9008827", "contact_space_group": "Pm-3m", "spin": "none, so any magnetic order is left out", "terminating_element": null, "segregated_element": null, "method": "Periodic cells of alternating semiconductor and contact, each with two interfaces and its own orientation of the contact, which takes the strain. The learned potential PET-MAD chose each cell's endings and arrangement. Our DFT code then relaxed all but the semiconductor's middle in r²SCAN (PAW, 480 eV). A barrier joins r²SCAN's Fermi level to the bulk's HSE06 band edges through the electrostatic potential in that middle, with spin–orbit coupling in the valence edge. It and the interface energy are means of the cell's two interfaces. The interface energy is against the bulk semiconductor and the strained contact, whose strain energy is the learned potential's, at the chemical potentials given, which are in the middle of any range that is left free, and against the pure element for any added atoms. That with no reservoir has each cell at the potentials that favour it least, of those that the two crystals allow. A relaxation has settled once its forces are under 0.12 eV/Å and the next step promises under 0.03 eV, or once they are under 0.35 eV/Å and two steps have gained under 0.03 eV.", "check_against_measurements": {"summary": "This method failed its comparison with measurements on such contacts. Against published electron barriers of 13 contacts on GaN and AlN, it was 1.16 eV off (root mean square), though studies of n-type and p-type layers differ by more than that among themselves. Within one study, the difference between two contacts was 1.00 eV off, which is worse than the 0.42 eV of predicting none. AlGaN₂, BN, most compounds and interface energies are unchecked. That comparison came before the search was made to favour stoichiometric faces, and a rerun of most of its cases was still worse than predicting none. The calculated gaps of GaN and AlN are 3.15 and 5.61 eV, against a measured 3.43 (Liu et al., MRS Proceedings) and 6.02 (Physical Review B 82, 075208, 2010). So these values are this method's, and aren't known to be a real contact's.", "properties": {}}, "notes": ["every interface is clean and at 0 K; the search lets the outer 3 to 4 Å of each crystal mix, which for a reactive metal can take up most or all of the contact, as that may be only 11 Å thick", "the search is short and can miss the lowest arrangement, and the barriers have no image lowering or band bending", "the k-mesh is shifted to leave out the zone's centre, so states at a band's very edge aren't sampled; a negative barrier means that the Fermi level lies in the band, and its size is rough", "VASP supplied the band edges' small steps from the k-mesh to the true extrema, and the spin–orbit shift", "in choosing the cells, any more or less N than a stoichiometric face has was priced at whichever end of the semiconductor's range of chemical potentials favours it least"], "electron_barrier_eV": 3.89, "hole_barrier_eV": 1.89, "hse06_band_gap_eV": 5.78, "interface_energy_J_per_m2": 2.43, "interface_energy_with_no_reservoir_J_per_m2": 2.97, "values_are": "means over the cells", "cells_without_a_result": 0, "barrier_standard_error_eV": 0.19, "barrier_standard_error_is": "from the 0.27 eV by which such a contact's cells usually scatter", "chemical_potentials_against_the_elements_eV": {"B": -1.32, "N": -1.32, "La": -0.34, "Zn": -0.34}, "cells": [{"contact_face": "(100)", "contact_strains_percent": [-3.7, -3.7], "area_angstrom2": 26.1, "formula": "B36La8N38Zn6", "electron_barrier_eV": 3.86, "hole_barrier_eV": 1.92, "interface_energy_J_per_m2": 1.92, "rough_electron_barriers_at_the_semiconductors_upper_and_lower_faces_from_the_field_in_its_middle_eV": [3.8, 3.92], "k_mesh": [6, 6, 1], "largest_force_eV_per_angstrom": 0.337, "relaxation_settled": true, "thickest_mixed_layer_angstrom": 0.1, "contact_atoms": 14, "contact_atoms_over_3.6_angstrom_from_the_semiconductors": 8, "structure_from_the_learned_potential": {"lattice_angstrom": [[5.11, 0.0, 0.0], [0.0, 5.11, 0.0], [0.893, -2.601, 31.206]], "species": ["Zn", "Zn", "N", "La", "La", "B", "B", "N", "N", "N", "N", "B", "B", "B", "B", "N", "N", "N", "N", "B", "B", "B", "B", "N", "N", "N", "N", "B", "B", "B", "B", "N", "N", "N", "N", "B", "B", "B", "B", "N", "N", "N", "N", "B", "B", "B", "B", "N", "N", "N", "N", "B", "B", "B", "B", "N", "N", "N", "N", "B", "B", "B", "B", "N", "N", "N", "N", "B", "B", "B", "B", "N", "N", "N", "N", "B", "B", "La", "N", "La", "Zn", "Zn", "La", "La", "Zn", "Zn", "La", "La"], "cartesian_positions_angstrom": [[-0.058, 2.539, -10.622], [2.406, 5.129, -10.513], [-0.149, 2.553, -8.519], [2.459, 2.557, -8.486], [-0.1, -0.001, -8.449], [-0.049, 2.556, -7.082], [2.492, 0.004, -7.036], [2.558, 3.881, -6.317], [2.559, 1.238, -6.316], [5.112, 1.323, -6.3], [5.111, 3.789, -6.302], [3.844, 3.837, -5.417], [1.265, 3.832, -5.418], [3.844, 1.276, -5.416], [1.265, 1.28, -5.418], [3.843, 0.0, -4.507], [1.266, 5.112, -4.51], [1.292, 2.556, -4.506], [3.822, 2.557, -4.506], [2.558, 2.555, -3.607], [2.555, 0.0, -3.613], [5.112, 2.555, -3.612], [5.11, 0.0, -3.607], [2.555, 3.832, -2.71], [2.555, 1.278, -2.71], [5.11, 3.832, -2.71], [5.11, 1.278, -2.71], [3.832, 1.278, -1.807], [3.832, 3.832, -1.807], [1.278, 1.278, -1.807], [1.278, 3.832, -1.807], [3.832, 2.555, -0.903], [3.832, 5.11, -0.903], [1.278, 2.555, -0.903], [1.278, 5.11, -0.903], [0.0, 0.0, 0.0], [0.0, 2.555, 0.0], [2.555, 0.0, 0.0], [2.555, 2.555, 0.0], [0.0, 1.278, 0.903], [0.0, 3.832, 0.903], [2.555, 1.278, 0.903], [2.555, 3.832, 0.903], [1.278, 3.832, 1.807], [1.278, 1.278, 1.807], [3.832, 3.832, 1.807], [3.832, 1.278, 1.807], [1.278, 5.11, 2.71], [1.278, 2.555, 2.71], [3.832, 5.11, 2.71], [3.832, 2.555, 2.71], [2.554, 2.556, 3.613], [2.555, 0.001, 3.609], [0.002, 2.554, 3.612], [0.002, -0.001, 3.611], [0.004, 3.833, 4.51], [0.004, 1.274, 4.51], [2.554, 1.275, 4.51], [2.554, 3.836, 4.51], [3.835, 3.842, 5.408], [3.835, 1.268, 5.408], [1.279, 3.84, 5.414], [1.279, 1.269, 5.414], [3.834, 2.555, 6.293], [3.835, 5.11, 6.304], [1.279, 2.554, 6.311], [1.279, 5.109, 6.326], [0.007, 2.554, 7.199], [2.553, 2.554, 7.195], [0.014, 5.11, 7.246], [2.547, -0.0, 7.245], [2.594, 3.84, 8.115], [5.075, 3.844, 8.12], [5.076, 1.266, 8.12], [2.594, 1.268, 8.115], [3.833, 1.515, 8.811], [3.833, 3.595, 8.817], [1.285, 2.568, 9.823], [3.837, 2.553, 9.906], [3.895, 0.042, 11.249], [1.34, 5.031, 12.699], [3.17, 2.605, 12.898], [3.573, 5.128, 14.928], [0.702, 2.502, 14.4], [1.021, 5.021, 16.651], [3.178, 2.582, 16.62], [3.384, 5.084, 18.732], [0.711, 2.491, 18.529]]}, "structure_relaxed_in_r2scan": {"lattice_angstrom": [[5.11, 0.0, 0.0], [0.0, 5.11, 0.0], [1.003, -2.599, 31.349]], "species": ["Zn", "Zn", "N", "La", "La", "B", "B", "N", "N", "N", "N", "B", "B", "B", "B", "N", "N", "N", "N", "B", "B", "B", "B", "N", "N", "N", "N", "B", "B", "B", "B", "N", "N", "N", "N", "B", "B", "B", "B", "N", "N", "N", "N", "B", "B", "B", "B", "N", "N", "N", "N", "B", "B", "B", "B", "N", "N", "N", "N", "B", "B", "B", "B", "N", "N", "N", "N", "B", "B", "B", "B", "N", "N", "N", "N", "B", "B", "La", "N", "La", "Zn", "Zn", "La", "La", "Zn", "Zn", "La", "La"], "cartesian_positions_angstrom": [[0.069, 2.537, -10.597], [2.133, 5.134, -10.677], [-0.137, 2.55, -8.487], [2.476, 2.56, -8.51], [-0.157, -0.005, -8.439], [-0.043, 2.55, -7.048], [2.455, 0.002, -7.02], [2.563, 3.87, -6.346], [2.561, 1.244, -6.345], [5.109, 1.313, -6.298], [5.109, 3.79, -6.3], [3.846, 3.829, -5.412], [1.254, 3.827, -5.415], [3.844, 1.272, -5.412], [1.252, 1.274, -5.413], [3.838, -0.004, -4.517], [1.272, 5.105, -4.521], [1.294, 2.551, -4.516], [3.82, 2.551, -4.514], [2.558, 2.554, -3.607], [2.551, -0.0, -3.613], [5.107, 2.555, -3.608], [5.112, -0.001, -3.608], [2.555, 3.832, -2.71], [2.555, 1.278, -2.71], [5.11, 3.832, -2.71], [5.11, 1.278, -2.71], [3.832, 1.278, -1.807], [3.832, 3.832, -1.807], [1.278, 1.278, -1.807], [1.278, 3.832, -1.807], [3.832, 2.555, -0.903], [3.832, 5.11, -0.903], [1.278, 2.555, -0.903], [1.278, 5.11, -0.903], [0.0, 0.0, 0.0], [0.0, 2.555, 0.0], [2.555, 0.0, 0.0], [2.555, 2.555, 0.0], [0.0, 1.278, 0.903], [0.0, 3.832, 0.903], [2.555, 1.278, 0.903], [2.555, 3.832, 0.903], [1.278, 3.832, 1.807], [1.278, 1.278, 1.807], [3.832, 3.832, 1.807], [3.832, 1.278, 1.807], [1.278, 5.11, 2.71], [1.278, 2.555, 2.71], [3.832, 5.11, 2.71], [3.832, 2.555, 2.71], [2.553, 2.552, 3.611], [2.554, -0.006, 3.607], [0.001, 2.553, 3.613], [0.001, -0.005, 3.61], [0.003, 3.832, 4.516], [-0.0, 1.272, 4.512], [2.55, 1.27, 4.509], [2.549, 3.831, 4.512], [3.829, 3.84, 5.411], [3.829, 1.258, 5.412], [1.277, 3.844, 5.417], [1.276, 1.265, 5.415], [3.829, 2.549, 6.295], [3.834, 5.104, 6.313], [1.277, 2.556, 6.319], [1.28, 5.109, 6.331], [0.008, 2.557, 7.196], [2.543, 2.556, 7.199], [0.009, 5.111, 7.243], [2.549, 0.0, 7.244], [2.591, 3.85, 8.127], [5.072, 3.849, 8.123], [5.077, 1.263, 8.122], [2.584, 1.262, 8.125], [3.831, 1.534, 8.765], [3.832, 3.583, 8.782], [1.277, 2.582, 9.809], [3.833, 2.555, 9.892], [3.83, 0.11, 11.327], [1.263, 4.86, 12.845], [3.09, 2.692, 13.064], [3.6, 5.176, 15.05], [0.648, 2.411, 14.665], [1.1, 4.902, 16.758], [3.115, 2.66, 16.794], [3.505, 5.104, 18.836], [0.676, 2.454, 18.673]]}}, {"contact_face": "(110)", "contact_strains_percent": [2.1, -3.7], "area_angstrom2": 39.2, "formula": "B54La12N54Zn13", "electron_barrier_eV": 3.92, "hole_barrier_eV": 1.86, "interface_energy_J_per_m2": 2.94, "rough_electron_barriers_at_the_semiconductors_upper_and_lower_faces_from_the_field_in_its_middle_eV": [4.0, 3.84], "k_mesh": [6, 4, 1], "largest_force_eV_per_angstrom": 0.273, "relaxation_settled": true, "thickest_mixed_layer_angstrom": 0.0, "contact_atoms": 25, "contact_atoms_over_3.6_angstrom_from_the_semiconductors": 16, "structure_from_the_learned_potential": {"lattice_angstrom": [[5.11, 0.0, 0.0], [0.0, 7.665, 0.0], [-2.109, -3.822, 32.849]], "species": ["Zn", "La", "Zn", "La", "Zn", "Zn", "Zn", "La", "La", "B", "B", "B", "N", "N", "N", "N", "N", "N", "B", "B", "B", "B", "B", "B", "N", "N", "N", "N", "N", "N", "B", "B", "B", "B", "B", "B", "N", "N", "N", "N", "N", "N", "B", "B", "B", "B", "B", "B", "N", "N", "N", "N", "N", "N", "B", "B", "B", "B", "B", "B", "N", "N", "N", "N", "N", "N", "B", "B", "B", "B", "B", "B", "N", "N", "N", "N", "N", "N", "B", "B", "B", "B", "B", "B", "N", "N", "N", "N", "N", "N", "B", "B", "B", "B", "B", "B", "N", "N", "N", "N", "N", "N", "B", "B", "B", "B", "B", "B", "N", "N", "N", "N", "N", "N", "B", "B", "B", "La", "La", "Zn", "Zn", "Zn", "Zn", "La", "La", "La", "Zn", "La", "Zn", "La", "Zn", "La", "Zn"], "cartesian_positions_angstrom": [[1.012, 3.96, -12.015], [3.504, 1.664, -11.933], [0.888, 7.398, -11.492], [3.539, 5.442, -11.353], [0.999, 2.438, -10.059], [2.218, 0.259, -9.478], [3.702, 2.923, -9.129], [4.726, 0.112, -8.264], [1.342, 4.981, -7.978], [2.328, 7.661, -7.098], [2.916, 2.555, -7.027], [4.746, 2.591, -6.964], [2.534, 1.259, -6.351], [2.556, 6.466, -6.358], [0.031, 6.396, -6.351], [2.55, 3.743, -6.277], [0.01, 3.797, -6.285], [5.091, 1.357, -6.258], [3.878, 6.384, -5.514], [1.235, 6.385, -5.459], [3.838, 3.88, -5.417], [1.275, 3.796, -5.407], [1.234, 1.294, -5.396], [3.851, 1.265, -5.354], [3.835, 5.134, -4.527], [1.286, 5.105, -4.519], [1.272, 7.667, -4.519], [3.839, 7.658, -4.514], [3.824, 2.558, -4.487], [1.278, 2.543, -4.479], [2.556, -0.007, -3.616], [2.553, 2.556, -3.597], [2.556, 5.118, -3.616], [5.111, -0.005, -3.609], [5.108, 2.554, -3.595], [5.116, 5.115, -3.615], [2.555, 1.278, -2.71], [2.555, 3.832, -2.71], [2.555, 6.387, -2.71], [5.11, 1.278, -2.71], [5.11, 3.832, -2.71], [5.11, 6.387, -2.71], [3.832, 6.387, -1.807], [3.832, 1.278, -1.807], [3.832, 3.832, -1.807], [1.278, 6.387, -1.807], [1.278, 1.278, -1.807], [1.278, 3.832, -1.807], [3.832, 7.665, -0.903], [3.832, 2.555, -0.903], [3.832, 5.11, -0.903], [1.278, 7.665, -0.903], [1.278, 2.555, -0.903], [1.278, 5.11, -0.903], [0.0, 5.11, 0.0], [0.0, 0.0, 0.0], [0.0, 2.555, 0.0], [2.555, 5.11, 0.0], [2.555, 0.0, 0.0], [2.555, 2.555, 0.0], [0.0, 6.387, 0.903], [0.0, 1.278, 0.903], [0.0, 3.832, 0.903], [2.555, 6.387, 0.903], [2.555, 1.278, 0.903], [2.555, 3.832, 0.903], [1.278, 3.832, 1.807], [1.278, 6.387, 1.807], [1.278, 1.278, 1.807], [3.832, 3.832, 1.807], [3.832, 6.387, 1.807], [3.832, 1.278, 1.807], [1.278, 5.11, 2.71], [1.278, 7.665, 2.71], [1.278, 2.555, 2.71], [3.832, 5.11, 2.71], [3.832, 7.665, 2.71], [3.832, 2.555, 2.71], [2.553, 2.553, 3.612], [2.554, 5.104, 3.615], [2.555, -0.005, 3.616], [0.003, 2.555, 3.614], [0.002, 5.102, 3.613], [0.002, -0.006, 3.612], [0.001, 6.378, 4.51], [2.553, 6.378, 4.514], [5.111, 1.276, 4.509], [2.547, 3.826, 4.513], [2.552, 1.28, 4.51], [0.004, 3.829, 4.514], [1.278, 1.282, 5.412], [3.831, 3.824, 5.406], [3.835, 6.379, 5.408], [3.833, 1.276, 5.408], [1.276, 6.374, 5.413], [1.276, 3.828, 5.425], [3.839, -0.005, 6.284], [1.284, -0.002, 6.292], [3.83, 2.561, 6.309], [3.833, 5.091, 6.303], [1.278, 2.557, 6.332], [1.276, 5.097, 6.33], [2.534, -0.005, 7.201], [0.035, -0.008, 7.203], [2.565, 5.106, 7.233], [2.564, 2.547, 7.238], [5.103, 5.107, 7.234], [5.102, 2.546, 7.236], [2.603, 6.389, 8.065], [2.605, 1.264, 8.077], [5.065, 1.265, 8.075], [5.065, 6.39, 8.067], [2.592, 3.824, 8.166], [5.078, 3.823, 8.168], [3.833, 6.696, 8.783], [3.835, 0.94, 8.793], [3.833, 3.841, 8.884], [1.28, 5.544, 9.882], [1.279, 2.121, 9.888], [3.829, 7.628, 10.826], [3.823, 4.098, 11.065], [1.342, 7.685, 12.507], [1.341, 4.015, 12.79], [3.892, 5.965, 13.388], [3.888, 1.986, 13.174], [1.336, 1.885, 15.572], [3.9, 7.841, 16.062], [1.336, 5.783, 15.746], [3.899, 3.829, 15.937], [3.868, 2.175, 18.574], [1.296, 7.869, 18.423], [3.873, 5.876, 18.452], [1.305, 3.826, 18.147]]}, "structure_relaxed_in_r2scan": {"lattice_angstrom": [[5.11, 0.0, 0.0], [0.0, 7.665, 0.0], [-2.286, -3.439, 32.913]], "species": ["Zn", "La", "Zn", "La", "Zn", "Zn", "Zn", "La", "La", "B", "B", "B", "N", "N", "N", "N", "N", "N", "B", "B", "B", "B", "B", "B", "N", "N", "N", "N", "N", "N", "B", "B", "B", "B", "B", "B", "N", "N", "N", "N", "N", "N", "B", "B", "B", "B", "B", "B", "N", "N", "N", "N", "N", "N", "B", "B", "B", "B", "B", "B", "N", "N", "N", "N", "N", "N", "B", "B", "B", "B", "B", "B", "N", "N", "N", "N", "N", "N", "B", "B", "B", "B", "B", "B", "N", "N", "N", "N", "N", "N", "B", "B", "B", "B", "B", "B", "N", "N", "N", "N", "N", "N", "B", "B", "B", "B", "B", "B", "N", "N", "N", "N", "N", "N", "B", "B", "B", "La", "La", "Zn", "Zn", "Zn", "Zn", "La", "La", "La", "Zn", "La", "Zn", "La", "Zn", "La", "Zn"], "cartesian_positions_angstrom": [[1.08, 3.581, -11.814], [3.689, 1.613, -11.778], [1.026, 7.282, -11.686], [3.61, 5.343, -11.594], [1.385, 2.38, -9.565], [2.134, -0.015, -9.573], [3.878, 3.066, -8.992], [4.653, 0.081, -8.16], [1.358, 5.002, -7.947], [2.252, 7.629, -7.079], [2.786, 2.555, -7.12], [4.891, 2.588, -7.027], [2.549, 1.252, -6.399], [2.561, 6.456, -6.35], [0.021, 6.392, -6.344], [2.564, 3.735, -6.303], [0.015, 3.8, -6.301], [5.107, 1.361, -6.265], [3.87, 6.381, -5.487], [1.233, 6.387, -5.441], [3.84, 3.876, -5.439], [1.282, 3.794, -5.406], [1.234, 1.286, -5.386], [3.855, 1.268, -5.369], [3.831, 5.118, -4.532], [1.287, 5.101, -4.527], [1.272, 7.669, -4.514], [3.834, 7.664, -4.519], [3.823, 2.556, -4.498], [1.285, 2.542, -4.488], [2.556, -0.001, -3.614], [2.559, 2.555, -3.597], [2.556, 5.114, -3.622], [5.106, -0.001, -3.608], [5.103, 2.553, -3.598], [5.112, 5.111, -3.624], [2.555, 1.278, -2.71], [2.555, 3.832, -2.71], [2.555, 6.387, -2.71], [5.11, 1.278, -2.71], [5.11, 3.832, -2.71], [5.11, 6.387, -2.71], [3.832, 6.387, -1.807], [3.832, 1.278, -1.807], [3.832, 3.832, -1.807], [1.278, 6.387, -1.807], [1.278, 1.278, -1.807], [1.278, 3.832, -1.807], [3.832, 7.665, -0.903], [3.832, 2.555, -0.903], [3.832, 5.11, -0.903], [1.278, 7.665, -0.903], [1.278, 2.555, -0.903], [1.278, 5.11, -0.903], [0.0, 5.11, 0.0], [0.0, 0.0, 0.0], [0.0, 2.555, 0.0], [2.555, 5.11, 0.0], [2.555, 0.0, 0.0], [2.555, 2.555, 0.0], [0.0, 6.387, 0.903], [0.0, 1.278, 0.903], [0.0, 3.832, 0.903], [2.555, 6.387, 0.903], [2.555, 1.278, 0.903], [2.555, 3.832, 0.903], [1.278, 3.832, 1.807], [1.278, 6.387, 1.807], [1.278, 1.278, 1.807], [3.832, 3.832, 1.807], [3.832, 6.387, 1.807], [3.832, 1.278, 1.807], [1.278, 5.11, 2.71], [1.278, 7.665, 2.71], [1.278, 2.555, 2.71], [3.832, 5.11, 2.71], [3.832, 7.665, 2.71], [3.832, 2.555, 2.71], [2.554, 2.553, 3.611], [2.553, 5.113, 3.612], [2.553, -0.002, 3.612], [0.002, 2.558, 3.61], [0.002, 5.108, 3.611], [0.002, -0.003, 3.612], [0.003, 6.382, 4.516], [2.551, 6.386, 4.52], [5.113, 1.282, 4.511], [2.548, 3.832, 4.51], [2.553, 1.279, 4.516], [0.008, 3.833, 4.517], [1.277, 1.284, 5.418], [3.831, 3.834, 5.404], [3.833, 6.383, 5.413], [3.835, 1.282, 5.413], [1.276, 6.388, 5.422], [1.28, 3.827, 5.43], [3.832, 0.001, 6.286], [1.279, 0.007, 6.319], [3.833, 2.574, 6.312], [3.833, 5.091, 6.312], [1.278, 2.557, 6.351], [1.278, 5.103, 6.338], [2.536, -0.001, 7.213], [0.02, -0.001, 7.211], [2.564, 5.112, 7.227], [2.57, 2.552, 7.236], [5.102, 5.112, 7.228], [5.096, 2.551, 7.236], [2.604, 6.394, 8.09], [2.601, 1.267, 8.106], [5.066, 1.266, 8.105], [5.061, 6.395, 8.09], [2.595, 3.833, 8.188], [5.071, 3.832, 8.188], [3.832, 6.603, 8.843], [3.834, 1.036, 8.844], [3.833, 3.862, 8.921], [1.277, 5.562, 9.859], [1.278, 2.148, 9.865], [3.829, 7.644, 10.798], [3.829, 4.029, 11.099], [1.317, 7.646, 12.434], [1.311, 3.999, 12.749], [3.87, 5.953, 13.394], [3.869, 1.947, 13.18], [1.324, 2.02, 15.789], [3.884, 7.817, 16.119], [1.318, 5.852, 15.746], [3.875, 3.905, 16.091], [3.839, 2.064, 18.655], [1.279, 7.801, 18.348], [3.848, 5.868, 18.537], [1.295, 3.932, 18.283]]}}], "notes_on_the_results": {"notes": ["in cell 1 one or more of the contact's atoms have at least four N neighbours, as in their nitride, which the mixed layer's thickness can miss; the barrier is that of this reacted interface", "the search could add or remove atoms at the chemical potentials given, as if from a reservoir, and the interface energy includes what that gained; had the two crystals been their only source, with pure elements left over, the same cells would give 2.97 J/m², or less if those elements reacted in turn"]}, "run_times": ["structure search with the learned potential PET-MAD, 2 runs (88 to 133 atoms): 758 to 931 s each on 16 vCPUs (AMD EPYC).", "r²SCAN relaxation in our DFT code, 2 runs (88 to 133 atoms): 186 to 214 s each on 16 vCPUs (Intel Xeon).", "r²SCAN single point in our DFT code (88 atoms): 239 s on 16 vCPUs (Intel Xeon).", "r²SCAN single point in our DFT code (133 atoms): 136 s on 16 vCPUs (Intel Xeon)."]}